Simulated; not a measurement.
{"formula": "Ti2CrMnIr2Al2", "space_group": "P-4m2", "property": "band gap and magnetic moments under pressure", "method": {"name": "r²SCAN, from cells of slightly less and more volume with the shape and atoms relaxed, at 0 K", "program": "dft", "known_error": "In our tests of r²SCAN on nine mostly stiff crystals without moments, the gap's dE/d ln V was on average 1.0 eV from the measured one and its dE/dP 7 meV per GPa, though a soft crystal's error per GPa can be many times that, and those tests say nothing of a magnet's slopes."}, "notes": ["The slopes leave out spin–orbit coupling, which can change them.", "The remaining notes are on the crystal's structure and ground state.", "r²SCAN can choose the wrong magnetic order, or give one to a crystal that really has none."], "caution": "Some of these results are doubtful; see the notes after them.", "structure": {"cell": {"a": 4.266, "c": 6.089}, "sites": [["Ti", "2g", 0, 0.5, 0.2638], ["Cr", "1a", 0, 0, 0], ["Mn", "1c", 0.5, 0.5, 0.5], ["Ir", "1b", 0.5, 0.5, 0], ["Ir", "1d", 0, 0, 0.5], ["Al", "2g", 0, 0.5, 0.7405]], "relaxed_in": "r²SCAN", "starting_structure": "a calculated one from the Open Quantum Materials Database"}, "values": {"gap_slope_with_pressure_meV_per_GPa": -4.4, "gap_slope_with_log_volume_eV": 0.9, "least_direct_gap_slope_with_log_volume_eV": -1.2, "log_moment_slope_with_log_volume": 0.93, "hydrostatic_bulk_modulus_GPa": 202}, "ground_state": {"method": "r²SCAN", "program": "dft", "energy_above_hull_meV_per_atom": 0, "band_gap_eV": 0.08, "band_gap_with_spin_orbit_eV": 0.06, "magnetic_order": "antiferromagnetic"}, "notes_on_the_results": {"notes": ["With 1% less and more volume (steps of 0.01 in ln V), and the shape and atoms relaxed, in the same magnetic order, the pressure changes by +2.07 and −1.98 GPa, which is a bulk modulus of 202 GPa. Each 1% of volume changes a by 0.32% and c by 0.36%.", "The r²SCAN gap changes by −9 meV when squeezed and by +9 meV when stretched, so dE/d ln V is 0.90 eV and dE/dP is −4.4 meV per GPa.", "The least direct gap changes by +12 meV when squeezed and by −12 meV when stretched, so its dE/d ln V is −1.20 eV and its dE/dP is 5.9 meV per GPa.", "The integral of the spin density's size, which is 0.52 μB per atom, changes by −0.93% when squeezed and by +0.93% when stretched, so d ln m/d ln V is 0.93.", "A slope of under 1 eV in the volume is within the method's error, so even its sign is unsure.", "The remaining notes are on the crystal's structure and ground state.", "Calculated moments can open a gap as narrow as this crystal's in one that is really a metal, as r²SCAN's do in TaSe₂, though a real gap may also be wider."]}, "run_times": {"this_property": ["r²SCAN relaxation in a fixed cell, 6 runs (16 atoms, 180 k-points, spin-polarised): from 19 s (1 step) to 56 s (3 steps) on 16 vCPUs (AMD EPYC), summing to 3.8 min.", "r²SCAN single point with band energies, 2 runs (16 atoms, 180 k-points, bands at 117 k-points, spin-polarised): 33 to 54 s each on 16 vCPUs (AMD EPYC).", "Together these used 84 vCPU-minutes."]}}